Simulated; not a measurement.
{"formula": "Sr2Rh5B4", "space_group": "Fmmm", "property": "Bader charges", "method": {"name": "r²SCAN, with Bader's analysis of the density", "program": "our DFT code", "known_error": "In our tests on over 100 crystals, our DFT code's and VASP's mean charges of an element differed by 0.01 e in the median, and by about 0.3 e at most, in perchlorates, where our DFT code's match a calculation with all the electrons."}, "notes": ["Sites are numbered by element in the order of the structure's list, and are given only where an element's atoms differ by 0.05 e or more.", "A Bader charge is not an oxidation state: in a salt it's usually smaller, and in an alloy it also counts how the atoms share the space.", "Our own script averages the atoms' charges, and gives any maximum of the density on a bond between two like atoms of a non-metal or metalloid to those atoms.", "Electrons between the atoms, as in an electride, count as an atom's unless the density has a maximum there."], "values": {"mean_charges_e": {"Sr": 1.38, "Rh": -0.45, "B": -0.13}, "charges_of_unlike_sites_e": {"Rh1": -0.53, "Rh2": -0.36, "Rh3": -0.49}, "mean_basin_volumes_Å3": {"Sr": 16.6, "Rh": 17.3, "B": 9.3}}, "structure": {"cell": {"a": 5.539, "b": 10.062, "c": 11.258}, "sites": [["Sr", "8i", 0, 0, 0.3562], ["Rh", "4a", 0, 0, 0], ["Rh", "8e", 0.25, 0.25, 0], ["Rh", "8f", 0.25, 0.25, 0.25], ["B", "16m", 0, 0.1649, 0.1282]], "relaxed_in": "r²SCAN", "starting_structure": "a calculated one from the Materials Project"}, "ground_state": {"method": "r²SCAN", "program": "our DFT code", "energy_above_hull_meV_per_atom": 1, "magnetic_order": "none"}, "run_times": {"this_property": ["Our DFT code, r²SCAN single point with Bader charges (11 atoms, 640 k-points): 25 s on 16 vCPUs (Intel Xeon)."]}}